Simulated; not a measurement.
{"material": "amorphous SiO₂/largely crystalline HfO₂ with an oxide layer of 75% Ce and 25% Sc", "family": "dipole layers between amorphous silica and largely crystalline hafnia", "design": {"dopant": "Ce", "codopant": "Sc", "share": 25}, "added_cations_1e14_per_cm2": {"Ce": 5.44, "Sc": 1.81}, "method": "Learned potentials made this structure. NEP89 quenched the two films, and PET-MAD relaxed them, and then, with every mass set to 25 u, melted the middle of the stack at 5000 K, held it at 3200 K for 4.5 ps, cooled it to 1400 K in 9 ps and then to 100 K, and relaxed it. r²SCAN at 500 eV (PAW, Γ point, dipole correction) then relaxed it for up to 12 steps, towards 0.12 eV/Å. Atoms tagged 0 stayed where the potentials put them, and those tagged 2 moved as one body. The undoped stacks' and crystalline oxides' values were calculated beforehand in the DFT code, with the same PAW files. A threshold shift is the vacuum step of a blank, which is the same stack with a layer of HfO₂, less this stack's.", "check_against_measurements": "This method missed its check: for six elements, differences between mean shifts were 0.32 V off, where 0.25 was allowed and predicting no change gives 0.44. That supports a large change's direction, and not its size. The other quantities are unchecked. No measured shift was compared for Ce. Measured with Sc alone, in other stacks: −0.05 V for a whole film of its oxide, with fixed charge taken out (Adachi et al., ECS Transactions 11(4), 157, 2007).", "limits": "There is no silicon channel, gate metal or fixed charge, and the layer was put at the interface by hand. The potentials have no explicit long-range electrostatics. PET-MAD's energies favour large dipoles more than r²SCAN's do, so it probably exaggerates differences between layers. The slab's free faces can set its gap. The melt's height is fixed by an assumed volume for each oxide, which the added thickness mostly repeats.", "note": "This is one small glass. Its step scatters from glass to glass by 0.6 to 1.2 V, depending on the layer, so only the mean of many is a prediction. A state's shares are as the DFT code divides it among the atoms, and another division would give other shares.", "zero_of_the_shifts": "The blank only adds HfO₂ to HfO₂, which should shift nothing, yet its vacuum step lies 0.26 ± 0.05 V from that of the stack with no layer, for an unknown cause. So the zero of these shifts is unsure by about that much, and those from the blank were mostly more negative than the measured ones.", "threshold_shift_of_all_cells_V": {"mean": -0.376, "standard_error": 0.057, "cells": 125, "mean_from_the_stack_with_no_layer": -0.111}, "r2SCAN": {"vacuum_step_hafnia_less_silica_eV": -1.268, "slab_gap_eV": 1.407, "highest_filled_state_shares": {"Si": 0.01, "O": 0.93, "Hf": 0.02, "Ce": 0.03, "Sc": 0.01}, "lowest_empty_state_shares": {"Si": 0.0, "O": 0.04, "Hf": 0.0, "Ce": 0.96, "Sc": 0.0}, "threshold_shift_V": -0.211, "largest_force_left_eV_per_angstrom": 0.717, "dopants": {"Ce": {"effective_coordination_number": 4.89, "oxygen_bond_angstrom": 2.218, "share_of_its_oxygens_on_Si": 0.44, "share_of_its_oxygens_on_Hf": 0.59}, "Sc": {"effective_coordination_number": 5.71, "oxygen_bond_angstrom": 2.117, "share_of_its_oxygens_on_Si": 0.07, "share_of_its_oxygens_on_Hf": 0.93}}, "Si_O_Si_bridges": 41, "oxygens_on_one_Si": 14, "O_O_bonds": 0}, "structure_from_the_learned_potentials": {"cell_angstrom": [10.5, 10.5, 29.0], "elements": "Si O Si O O O O O O Si O O Si O O O Si O O O Si O O O Si O O O O O Si O Si Si Si Si Si Si O O O O O Si Si O O O Si O O Si O Si Si O O Si O Si O O O O Si O O O O O Si O O Hf O O O O O O O O Hf Hf O Hf O O Hf O O O O O O O O O Hf Hf Hf Hf Hf Hf Hf O Hf O O O O O Hf Hf Hf Hf O O O Hf O O O Hf O O O Hf O O O O O Hf Hf O O O O Hf O Hf O O O Ce O O O O O Sc O Ce Ce O O Ce Ce O O O O O Sc Ce O", "tags": "00101001100001000111111100000101000011100011011011010110011001000110111021122122111211212121211222121211122111121121221122221122221212211212122111111111111111111111111", "positions_angstrom": [[4.132, 8.754, 5.749], [2.688, 8.373, 5.048], [10.444, 8.364, 12.936], [7.721, 10.191, 6.111], [5.405, 7.73, 10.908], [3.812, 10.216, 6.357], [1.936, 1.716, 5.868], [4.24, 2.497, 10.113], [3.525, 8.87, 12.079], [5.612, 3.394, 6.461], [0.353, 2.418, 7.958], [10.269, 0.332, 6.464], [8.254, 7.881, 8.285], [9.256, 2.72, 10.156], [8.756, 3.938, 7.72], [3.432, 5.638, 8.168], [9.342, 2.672, 8.551], [2.096, 0.82, 10.619], [4.659, 4.455, 15.088], [5.269, 5.071, 10.086], [4.157, 8.814, 10.609], [0.922, 4.546, 11.794], [8.584, 3.965, 12.395], [1.617, 6.222, 9.904], [0.407, 1.832, 6.419], [3.043, 1.366, 8.137], [9.001, 9.326, 8.268], [4.945, 4.82, 6.038], [0.233, 7.231, 5.369], [0.878, 7.132, 12.372], [9.237, 6.753, 5.808], [3.337, 8.072, 9.464], [8.638, 3.799, 6.093], [2.546, 6.866, 8.793], [3.883, 5.871, 6.613], [1.753, 7.31, 5.895], [0.707, 6.004, 11.207], [8.139, 2.817, 11.356], [4.429, 10.316, 9.998], [9.83, 2.774, 5.592], [2.514, 5.866, 5.717], [5.71, 3.415, 8.066], [2.848, 0.808, 13.116], [3.18, 5.252, 15.088], [7.04, 8.724, 5.892], [3.913, 1.416, 16.273], [0.515, 1.824, 12.546], [8.46, 1.379, 8.073], [5.465, 3.49, 9.676], [0.689, 9.74, 12.485], [4.424, 7.41, 6.638], [8.488, 7.018, 11.122], [5.634, 8.903, 5.087], [5.696, 6.136, 11.218], [1.54, 0.609, 12.171], [9.16, 6.843, 7.43], [8.917, 5.226, 5.38], [3.433, 1.114, 9.721], [7.838, 7.585, 9.768], [3.354, 1.25, 6.569], [6.888, 8.104, 7.413], [9.696, 6.098, 10.639], [7.098, 3.296, 5.796], [4.581, 2.198, 6.057], [8.854, 0.055, 7.223], [3.363, 6.816, 14.718], [9.87, 1.548, 16.414], [1.863, 7.658, 7.514], [7.268, 6.103, 11.663], [7.849, 1.496, 12.314], [7.493, 1.473, 13.914], [8.114, 7.74, 5.145], [9.189, 1.538, 23.898], [9.485, 10.343, 19.836], [8.176, 3.284, 18.42], [6.38, 1.536, 23.948], [9.19, 5.04, 23.896], [5.594, 6.594, 18.6], [1.45, 3.287, 22.137], [3.946, 8.537, 23.899], [1.57, 2.274, 15.318], [7.17, 1.45, 16.822], [1.387, 8.53, 18.544], [10.484, 10.285, 23.525], [9.726, 4.91, 15.287], [3.897, 3.089, 19.835], [3.94, 1.543, 23.894], [5.238, 8.639, 20.016], [7.818, 1.538, 22.425], [5.408, 10.024, 17.915], [3.982, 6.786, 21.939], [0.082, 8.556, 20.075], [9.196, 8.539, 23.899], [5.199, 1.393, 19.895], [8.179, 1.589, 20.37], [3.938, 5.041, 23.9], [6.379, 5.036, 23.95], [3.975, 3.294, 21.939], [8.963, 3.365, 16.488], [5.234, 6.787, 23.525], [5.547, 0.388, 16.068], [2.569, 5.038, 22.423], [6.908, 5.049, 18.475], [9.495, 6.756, 19.792], [3.997, 6.939, 19.818], [6.7, 3.288, 22.136], [10.487, 6.787, 23.521], [8.028, 8.459, 20.263], [7.087, 6.659, 14.505], [7.929, 10.346, 18.567], [2.595, 3.221, 18.343], [9.226, 3.286, 21.942], [9.657, 3.305, 19.805], [8.681, 10.461, 16.596], [7.817, 5.038, 22.425], [6.757, 8.484, 18.635], [9.229, 10.286, 21.941], [1.131, 5.038, 23.946], [0.066, 3.672, 17.777], [4.001, 10.285, 19.697], [1.13, 1.536, 23.952], [6.387, 8.539, 23.951], [6.704, 10.286, 22.133], [5.23, 3.288, 23.523], [5.088, 9.387, 14.91], [10.355, 9.821, 17.777], [6.705, 6.789, 22.138], [5.237, 10.286, 23.523], [1.454, 10.288, 22.137], [3.98, 10.284, 21.942], [0.165, 5.076, 19.966], [9.23, 6.789, 21.939], [5.578, 3.639, 18.85], [2.573, 8.539, 22.425], [2.566, 1.538, 22.426], [2.773, 1.441, 20.356], [3.146, 5.056, 20.213], [1.456, 6.789, 22.131], [8.03, 5.097, 20.248], [10.48, 3.286, 23.525], [2.431, 4.333, 13.939], [7.822, 8.538, 22.426], [1.137, 8.536, 23.948], [2.717, 8.582, 20.287], [10.092, 8.175, 14.522], [4.72, 7.904, 13.616], [7.412, 4.822, 16.51], [5.035, 5.766, 12.65], [6.747, 3.052, 10.547], [5.891, 1.74, 14.25], [2.552, 10.185, 18.207], [6.824, 1.707, 18.854], [7.891, 0.113, 14.691], [1.461, 1.649, 17.403], [0.194, 3.632, 13.521], [2.7, 6.99, 18.332], [9.001, 8.165, 12.133], [8.945, 6.934, 15.979], [3.482, 2.355, 14.368], [2.344, 5.105, 16.427], [0.151, 6.902, 17.95], [7.668, 8.647, 16.632], [0.091, 1.521, 19.501], [8.117, 6.787, 18.273], [1.597, 5.139, 18.203], [6.709, 4.753, 14.144], [8.246, 2.779, 14.608]]}, "structure_after_r2SCAN": {"cell_angstrom": [10.5, 10.5, 29.0], "elements": "Si O Si O O O O O O Si O O Si O O O Si O O O Si O O O Si O O O O O Si O Si Si Si Si Si Si O O O O O Si Si O O O Si O O Si O Si Si O O Si O Si O O O O Si O O O O O Si O O Hf O O O O O O O O Hf Hf O Hf O O Hf O O O O O O O O O Hf Hf Hf Hf Hf Hf Hf O Hf O O O O O Hf Hf Hf Hf O O O Hf O O O Hf O O O Hf O O O O O Hf Hf O O O O Hf O Hf O O O Ce O O O O O Sc O Ce Ce O O Ce Ce O O O O O Sc Ce O", "tags": "00101001100001000111111100000101000011100011011011010110011001000110111021122122111211212121211222121211122111121121221122221122221212211212122111111111111111111111111", "positions_angstrom": [[4.132, 8.754, 5.749], [2.688, 8.373, 5.048], [10.525, 8.396, 13.031], [7.721, 10.191, 6.111], [5.441, 7.786, 10.892], [3.812, 10.216, 6.357], [1.936, 1.716, 5.868], [4.242, 2.532, 10.108], [3.366, 8.89, 11.764], [5.612, 3.394, 6.461], [0.353, 2.418, 7.958], [10.269, 0.332, 6.464], [8.254, 7.881, 8.285], [9.321, 2.774, 10.146], [8.756, 3.938, 7.72], [3.432, 5.638, 8.168], [9.342, 2.672, 8.551], [2.203, 0.738, 10.567], [5.1, 4.306, 15.001], [5.393, 5.061, 10.18], [4.236, 8.837, 10.413], [1.075, 4.556, 11.874], [8.376, 3.894, 12.349], [1.702, 6.381, 10.043], [0.407, 1.832, 6.419], [3.043, 1.366, 8.137], [9.001, 9.326, 8.268], [4.945, 4.82, 6.038], [0.233, 7.231, 5.369], [0.933, 7.076, 12.587], [9.237, 6.753, 5.808], [3.5, 8.064, 9.255], [8.638, 3.799, 6.093], [2.546, 6.866, 8.793], [3.883, 5.871, 6.613], [1.753, 7.31, 5.895], [0.797, 6.015, 11.332], [8.152, 2.72, 11.271], [4.561, 10.35, 9.881], [9.83, 2.774, 5.592], [2.514, 5.866, 5.717], [5.71, 3.415, 8.066], [3.083, 0.676, 13.029], [3.57, 4.968, 14.982], [7.04, 8.724, 5.892], [4.423, 0.943, 16.126], [0.694, 1.681, 12.491], [8.46, 1.379, 8.073], [5.494, 3.492, 9.673], [0.854, 9.67, 12.492], [4.424, 7.41, 6.638], [8.583, 7.056, 11.178], [5.634, 8.903, 5.087], [5.772, 6.208, 11.269], [1.745, 0.49, 12.127], [9.16, 6.843, 7.43], [8.917, 5.226, 5.38], [3.508, 1.123, 9.68], [7.945, 7.562, 9.792], [3.354, 1.25, 6.569], [6.888, 8.104, 7.413], [9.782, 6.082, 10.782], [7.098, 3.296, 5.796], [4.581, 2.198, 6.057], [8.854, 0.055, 7.223], [3.435, 6.568, 14.792], [10.388, 1.073, 16.181], [1.863, 7.658, 7.514], [7.329, 6.211, 11.747], [8.066, 1.327, 12.124], [7.885, 1.2, 13.74], [8.114, 7.74, 5.145], [9.735, 1.078, 23.712], [10.009, 9.869, 19.64], [8.613, 2.795, 18.263], [6.926, 1.075, 23.762], [9.736, 4.58, 23.709], [6.125, 6.154, 18.432], [1.996, 2.827, 21.95], [4.491, 8.076, 23.713], [2.067, 2.014, 15.199], [7.738, 0.982, 16.573], [1.949, 8.082, 18.351], [11.03, 9.825, 23.338], [10.274, 4.437, 15.309], [4.42, 2.638, 19.652], [4.486, 1.083, 23.708], [5.773, 8.202, 19.803], [8.363, 1.077, 22.239], [5.985, 9.699, 17.786], [4.527, 6.326, 21.753], [0.621, 8.092, 19.868], [9.742, 8.078, 23.712], [5.745, 0.973, 19.753], [8.705, 1.091, 20.168], [4.483, 4.58, 23.713], [6.925, 4.576, 23.763], [4.521, 2.834, 21.753], [9.374, 2.814, 16.361], [5.78, 6.327, 23.338], [6.076, -0.061, 15.877], [3.115, 4.578, 22.237], [7.386, 4.586, 18.312], [10.032, 6.292, 19.64], [4.525, 6.493, 19.627], [7.246, 2.827, 21.949], [11.033, 6.327, 23.334], [8.57, 8.03, 20.076], [8.208, 6.269, 14.388], [8.547, 9.868, 18.293], [3.073, 2.743, 18.173], [9.772, 2.826, 21.755], [10.136, 2.83, 19.622], [9.291, 9.886, 16.198], [8.363, 4.577, 22.238], [7.31, 8.065, 18.453], [9.775, 9.825, 21.754], [1.676, 4.578, 23.76], [0.509, 3.166, 17.659], [4.547, 9.858, 19.526], [1.676, 1.076, 23.766], [6.932, 8.078, 23.764], [7.249, 9.826, 21.946], [5.775, 2.827, 23.336], [5.491, 8.967, 14.728], [10.952, 9.324, 17.508], [7.251, 6.328, 21.952], [5.783, 9.825, 23.337], [1.999, 9.827, 21.95], [4.526, 9.824, 21.755], [0.677, 4.609, 19.8], [9.776, 6.328, 21.752], [6.031, 3.202, 18.603], [3.118, 8.078, 22.238], [3.112, 1.078, 22.239], [3.302, 0.98, 20.155], [3.663, 4.602, 20.018], [2.002, 6.329, 21.944], [8.553, 4.629, 20.058], [11.026, 2.826, 23.339], [2.955, 4.072, 13.732], [8.368, 8.077, 22.24], [1.683, 8.076, 23.761], [3.255, 8.128, 20.092], [10.304, 8.391, 14.661], [4.257, 7.913, 13.434], [7.887, 4.411, 16.352], [5.098, 5.933, 12.709], [6.76, 2.89, 10.464], [6.289, 1.376, 14.152], [3.11, 9.728, 18.018], [7.341, 1.135, 18.626], [8.352, -0.197, 14.381], [1.922, 1.164, 17.282], [0.771, 3.398, 13.609], [3.219, 6.503, 18.142], [9.126, 8.207, 12.176], [9.56, 6.47, 15.996], [4.007, 2.082, 14.346], [2.713, 4.575, 16.248], [0.671, 6.423, 17.775], [8.095, 8.207, 16.456], [0.609, 1.047, 19.307], [8.65, 6.346, 18.116], [2.1, 4.638, 18.086], [7.176, 4.597, 14.064], [8.665, 2.479, 14.431]]}, "run_times": ["melt and quench of 2 cells with the learned potential PET-MAD, 64 runs (167 atoms): 2,553 to 7,236 s each on 4 vCPUs (AMD EPYC, Intel Xeon).", "r²SCAN relaxation, 128 runs (167 atoms): 514 to 8,829 s each on 16 vCPUs (AMD EPYC, Intel Xeon).", "HSE06 single point, 4 runs (167 atoms): 463 to 1,348 s each on 16 vCPUs (AMD EPYC, Intel Xeon)."]}